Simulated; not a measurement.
{"formula": "Cs2CoS2", "space_group": "Ibam", "property": "infrared spectrum", "method": {"name": "r²SCAN+rVV10, from the harmonic vibrations at Γ and the Born charges, with those charges from Berry phases, and with the electronic permittivity in HSE06", "program": "dft", "known_error": "In our tests of r²SCAN on 200 measured infrared and Raman lines of 41 crystals, half of the frequencies were within 1.6% and nine in ten within 7%, soft ones worst, but no intensity was compared with a measurement; none of those tests was on a magnet."}, "notes": ["In our tests HSE06's electronic permittivity was 5% below the measured one in MnO, and 7 to 25% below PBEsol+U's in four oxides.", "By symmetry, the optical modes are 4Ag + 5B1g + 3B2g + 3B3g, seen in Raman spectra alone; 2B1u + 4B2u + 4B3u, seen in infrared spectra alone; and 2Au, seen in neither.", "Only a few kinds of bond are examined in naming a mode's motion, so it may also stretch others.", "The lines are at their harmonic, transverse frequencies. Stability away from Γ wasn't calculated. Intensities are areas, averaged over directions and for a mole of the formula as it's written. A relative one has the largest as 100, and is null where symmetry forbids the line. Brackets give the direction of the field that is absorbed. Only the main shares of the kinetic energy are given.", "The remaining notes are on the crystal's structure and ground state.", "Without a U, the gap in r²SCAN+rVV10 of a compound with moments on an open d shell can be several times too narrow.", "r²SCAN+rVV10 can choose the wrong magnetic order, or give one to a crystal that really has none."], "structure": {"cell": {"a": 7.165, "b": 13.72, "c": 6.248}, "sites": [["Cs", "8j", 0.163, 0.3493, 0], ["Co", "4a", 0, 0, 0.25], ["S", "8j", 0.1666, 0.0908, 0]], "relaxed_in": "r²SCAN+rVV10", "starting_structure": "a calculated one from the Materials Project"}, "values": {"infrared_active_lines": 10, "strongest_line_cm-1": 267, "its_intensity_km_per_mol": 497, "total_intensity_km_per_mol": 1020, "highest_polar_longitudinal_frequency_cm-1": 329, "lines": [{"frequency_cm-1": 45, "symmetry": "B3u (∥ a)", "relative_intensity": 0, "raman_active": false, "kinetic_energy": "Cs 89%"}, {"frequency_cm-1": 49, "symmetry": "B1g", "relative_intensity": null, "raman_active": true, "kinetic_energy": "Cs 98%"}, {"frequency_cm-1": 53, "symmetry": "B3g", "relative_intensity": null, "raman_active": true, "kinetic_energy": "Cs 99%"}, {"frequency_cm-1": 58, "symmetry": "Ag", "relative_intensity": null, "raman_active": true, "kinetic_energy": "Cs 98%"}, {"frequency_cm-1": 61, "symmetry": "B2u (∥ b)", "relative_intensity": 1, "raman_active": false, "kinetic_energy": "Cs 87%"}, {"frequency_cm-1": 66, "symmetry": "B1g", "relative_intensity": null, "raman_active": true, "kinetic_energy": "Cs 97%"}, {"frequency_cm-1": 73, "symmetry": "Au", "relative_intensity": null, "raman_active": false, "kinetic_energy": "Cs 100%"}, {"frequency_cm-1": 76, "symmetry": "B2g", "relative_intensity": null, "raman_active": true, "kinetic_energy": "Cs 99%"}, {"frequency_cm-1": 77, "symmetry": "Ag", "relative_intensity": null, "raman_active": true, "kinetic_energy": "Cs 98%"}, {"frequency_cm-1": 89, "symmetry": "B1u (∥ c)", "relative_intensity": 7, "raman_active": false, "kinetic_energy": "Co 41%, Cs 31%, S 28%"}, {"frequency_cm-1": 99, "symmetry": "B1g", "relative_intensity": null, "raman_active": true, "kinetic_energy": "S 96%"}, {"frequency_cm-1": 102, "symmetry": "B3u (∥ a)", "relative_intensity": 16, "raman_active": false, "kinetic_energy": "Cs 42%, S 33%, Co 25%"}, {"frequency_cm-1": 109, "symmetry": "B2u (∥ b)", "relative_intensity": 9, "raman_active": false, "kinetic_energy": "Cs 42%, Co 37%, S 21%"}, {"frequency_cm-1": 125, "symmetry": "B2g", "relative_intensity": null, "raman_active": true, "kinetic_energy": "Co 78%, S 22%"}, {"frequency_cm-1": 130, "symmetry": "B3g", "relative_intensity": null, "raman_active": true, "kinetic_energy": "Co 76%, S 24%"}, {"frequency_cm-1": 139, "symmetry": "B2u (∥ b)", "relative_intensity": 4, "raman_active": false, "kinetic_energy": "S 94%"}, {"frequency_cm-1": 143, "symmetry": "Ag", "relative_intensity": null, "raman_active": true, "kinetic_energy": "S 96%"}, {"frequency_cm-1": 157, "symmetry": "B3u (∥ a)", "relative_intensity": 2, "raman_active": false, "kinetic_energy": "S 82%, Co 17%"}, {"frequency_cm-1": 158, "symmetry": "B1g", "relative_intensity": null, "raman_active": true, "kinetic_energy": "Co 71%, S 28%"}, {"frequency_cm-1": 248, "symmetry": "B3g", "relative_intensity": null, "raman_active": true, "kinetic_energy": "S 75%, Co 24%", "motion": "stretches Co–S"}, {"frequency_cm-1": 251, "symmetry": "B2g", "relative_intensity": null, "raman_active": true, "kinetic_energy": "S 77%, Co 22%", "motion": "stretches Co–S"}, {"frequency_cm-1": 262, "symmetry": "Au", "relative_intensity": null, "raman_active": false, "kinetic_energy": "S 100%", "motion": "stretches Co–S"}, {"frequency_cm-1": 267, "symmetry": "B1u (∥ c)", "relative_intensity": 100, "raman_active": false, "kinetic_energy": "S 56%, Co 44%", "motion": "stretches Co–S"}, {"frequency_cm-1": 272, "symmetry": "B3u (∥ a)", "relative_intensity": 31, "raman_active": false, "kinetic_energy": "S 64%, Co 36%", "motion": "stretches Co–S"}, {"frequency_cm-1": 279, "symmetry": "B2u (∥ b)", "relative_intensity": 33, "raman_active": false, "kinetic_energy": "S 64%, Co 36%", "motion": "stretches Co–S"}, {"frequency_cm-1": 290, "symmetry": "Ag", "relative_intensity": null, "raman_active": true, "kinetic_energy": "S 100%", "motion": "stretches Co–S"}, {"frequency_cm-1": 307, "symmetry": "B1g", "relative_intensity": null, "raman_active": true, "kinetic_energy": "S 72%, Co 28%", "motion": "stretches Co–S"}]}, "ground_state": {"method": "r²SCAN+rVV10", "program": "dft", "energy_above_hull_meV_per_atom": 0, "magnetic_order": "antiferromagnetic"}, "notes_on_the_results": {"notes": ["The Born charges, as means over directions and each element's atoms, are 1.26 for Cs, 1.53 for Co and −2.02 for S. A line's dipole needn't follow from the mean Born charges, since their principal values run from 0.94 to 2.71 for Co and from −2.53 to −1.30 for S."]}, "run_times": {"this_property": ["r²SCAN+rVV10 finite-difference Γ-point phonons with their ground state (20 atoms, 48 k-points, spin-polarised): 11 min on 16 vCPUs (Intel Xeon).", "r²SCAN+rVV10 single point with Berry-phase polarisation, 11 runs (20 atoms, 108 k-points, spin-polarised): 31 s to 3.0 min each on 16 vCPUs (Intel Xeon), summing to 21 min.", "HSE06 single point (20 atoms, 18 k-points, spin-polarised): 46 s on 16 vCPUs (Intel Xeon).", "HSE06 DFPT permittivity and Born charges with their ground state (20 atoms, 18 k-points, further k-points of its own for the field's response, spin-polarised): 21 min on 32 vCPUs (Intel Xeon).", "Together these used 20 vCPU-hours."]}}